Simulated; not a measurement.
{"formula": "KHCO3", "space_group": "P2_1/c", "property": "band gap", "method": {"name": "HSE06, without phonons or spin–orbit coupling, but for the values that name the coupling", "program": "dft"}, "structure": {"cell": {"a": 3.62, "b": 5.572, "c": 14.984, "beta": 105.48}, "sites": [["K", "4e", 0.0364, 0.0363, 0.166], ["H", "4e", 0.4818, 0.6948, 0.014], ["C", "4e", 0.3761, 0.5266, 0.1182], ["O", "4e", 0.2816, 0.5473, 0.1923], ["O", "4e", 0.4213, 0.7328, 0.0748], ["O", "4e", 0.4321, 0.1703, 0.5816]], "relaxed_in": "r²SCAN+rVV10", "starting_structure": "a measured one, of the deuterated compound, from the Crystallography Open Database"}, "values": {"band_gap_eV": 7.2, "gap_type": "direct", "valence_top_at": "Γ", "conduction_bottom_at": "Γ", "least_direct_gap_eV": 7.2, "band_gap_with_spin_orbit_eV": 7.2}, "ground_state": {"method": "r²SCAN+rVV10", "program": "dft", "energy_above_hull_meV_per_atom": 0, "band_gap_eV": 5.86, "magnetic_order": "none"}, "notes_on_the_results": {"notes": ["Spin–orbit coupling doesn't change the gap in r²SCAN on this structure, and so is taken not to change HSE06's.", "The remaining notes are on the crystal's structure and ground state.", "Its volume ends 5% smaller than in the measured structure from which it began. The calculation leaves out thermal and zero-point expansion."], "on_the_method": {"known_error": "In our tests on 19 crystals other than halides to which it gave over 6 eV, HSE06 missed the measured gap, mostly an edge of absorption, by 0.65 eV on average, and was usually too narrow."}}, "run_times": {"this_property": ["HSE06 single point with band energies (24 atoms, 20 k-points, bands at 6 k-points): 14 s on 16 vCPUs (AMD EPYC).", "r²SCAN single point (24 atoms, 30 k-points): 8 s on 4 vCPUs (AMD EPYC).", "r²SCAN single point (24 atoms, 140 k-points): 10 s on 16 vCPUs (AMD EPYC).", "r²SCAN single point with band energies (24 atoms, 30 k-points, bands at 70 k-points): 9 s on 16 vCPUs (AMD EPYC).", "r²SCAN single point with band energies (24 atoms, 30 k-points, bands at 5 k-points): 8 s on 4 vCPUs (AMD EPYC).", "r²SCAN+SOC single point with band energies (24 atoms, 30 k-points, with a search for the band edges over many further k-points): 18 s on 16 vCPUs (AMD EPYC).", "Together these used 15 vCPU-minutes.", "Of these, the runs added for a study of the band edges with spin–orbit coupling (methods run: r²SCAN, r²SCAN+SOC) used 11 vCPU-minutes.", "A calculation may also rest on runs that weren't added for it."]}}